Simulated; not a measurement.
{"formula": "Sr2HfPt4Ga3", "space_group": "P-4m2", "property": "Bader charges", "method": {"name": "r²SCAN, with Bader's analysis of the density", "program": "our DFT code", "known_error": "In our tests on over 100 crystals, our DFT code's and VASP's mean charges of an element differed by 0.01 e in the median, and by about 0.3 e at most, in perchlorates, where our DFT code's match a calculation with all the electrons."}, "notes": ["Sites are numbered by element in the order of the structure's list, and are given only where an element's atoms differ by 0.05 e or more.", "A Bader charge is not an oxidation state: in a salt it's usually smaller, and in an alloy it also counts how the atoms share the space.", "Our own script averages the atoms' charges, and gives any maximum of the density on a bond between two like atoms of a non-metal or metalloid to those atoms.", "Electrons between the atoms, as in an electride, count as an atom's unless the density has a maximum there.", "The values leave out spin–orbit coupling."], "values": {"mean_charges_e": {"Sr": 1.41, "Hf": 1.64, "Pt": -1.37, "Ga": 0.34}, "charges_of_unlike_sites_e": {"Pt1": -0.95, "Pt2": -0.96, "Pt3": -1.78, "Ga1": 0.18, "Ga2": 0.41}, "mean_basin_volumes_Å3": {"Sr": 17.9, "Hf": 15.5, "Pt": 26.4, "Ga": 15.6}}, "structure": {"cell": {"a": 4.299, "c": 11.034}, "sites": [["Sr", "2g", 0, 0.5, 0.2652], ["Hf", "1a", 0, 0, 0], ["Pt", "1c", 0.5, 0.5, 0.5], ["Pt", "1d", 0, 0, 0.5], ["Pt", "2g", 0, 0.5, 0.8571], ["Ga", "1b", 0.5, 0.5, 0], ["Ga", "2g", 0, 0.5, 0.6233]], "relaxed_in": "r²SCAN", "starting_structure": "a calculated one from the Alexandria database"}, "ground_state": {"method": "r²SCAN", "program": "our DFT code", "energy_above_hull_meV_per_atom": 46, "magnetic_order": "none"}, "run_times": {"this_property": ["Our DFT code, r²SCAN single point with Bader charges (10 atoms, 432 k-points): 51 s on 4 vCPUs (AMD EPYC)."]}}